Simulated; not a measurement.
{"formula": "Ca3NiZn2", "space_group": "Pnma", "property": "orbital make-up of the electronic states", "method": {"name": "r²SCAN, with Löwdin's projections of the states", "program": "our DFT code", "known_error": "In our tests on 61 crystals, our DFT code and VASP agreed within 0.05 eV on a centre and 1 point on a share nine times in ten, but another choice of orbitals often changes a share by 10 to 60% of itself, and typically moves a centre by 0.1 eV, or by 0.3 for an early metal's d and 0.7 for a metal's p."}, "notes": ["Our DFT code projects the states on free atoms' orbitals, made orthogonal by Löwdin's method, and our own script averages over energy, so counts and shares are approximate.", "A shell's centre is the mean energy of the middle 80% of its filled states, over all its element's atoms, and its marks are the means around their 10% and 90% points. Its count includes its share of the bonds, so a formally empty shell has one too.", "In our tests against measurement (in arXiv:1505.05245 and arXiv:2007.11150), r²SCAN put the d states of Zn and Cd 1.6 to 3.2 eV too high.", "Energies are from the Fermi level, and states are counted down to −12 eV, or −17 for Zn 3d. A shell may have gaps between its marks, so its centre is a mean and needn't be a level. Weight in a distant band can pull a mark far out, and the centre too.", "Densities of states are of both spins, and are converged to about 5%, except beside narrow peaks and in dips. Those at the Fermi level are averaged over about 0.1 eV, so beside a steep edge they take in its tail.", "The empty d shell of Ca is projected on for the shares, and not for the counts.", "The d shell of Ca is wide enough to take in part of the neighbours' states, so its weight at the Fermi level can be too high."], "caution": "Some of these results are doubtful; see the notes after them.", "structure": {"cell": {"a": 11.847, "b": 4.164, "c": 12.181}, "sites": [["Ca", "4c", 0.0573, 0.25, 0.1253], ["Ca", "4c", 0.2153, 0.25, 0.7931], ["Ca", "4c", 0.386, 0.25, 0.0523], ["Ni", "4c", 0.1245, 0.25, 0.3668], ["Zn", "4c", 0.294, 0.25, 0.4827], ["Zn", "4c", 0.4675, 0.25, 0.8158]], "relaxed_in": "r²SCAN", "starting_structure": "a calculated one from the Alexandria database"}, "values": {"filled_shells": {"Ni 3d": {"electrons_per_atom": 9.2, "centre_eV": -1.64, "lower_mark_eV": -2.1, "upper_mark_eV": -1.1}, "Zn 3d": {"electrons_per_atom": 10.0, "centre_eV": -7.35, "lower_mark_eV": -7.4, "upper_mark_eV": -7.3}}, "states_at_the_fermi_level_per_eV_per_atom": 0.68, "mean_states_per_eV_per_atom_in_ranges_from_the_fermi_level": {"−1.5 to 0 eV": 0.65, "−0.3 to 0 eV": 0.62, "0 to 0.3 eV": 0.68, "0 to 1.5 eV": 0.81}, "shares_at_the_fermi_level_percent": {"Ca 3d": 40, "Ni 3d": 11, "the rest": 48}, "states_at_the_fermi_level_per_eV_per_atom_of_its_element": {"Ca 3d": 0.55, "Ni 3d": 0.47, "Zn 3d": 0.007}}, "ground_state": {"method": "r²SCAN", "program": "our DFT code", "energy_above_hull_meV_per_atom": 0, "magnetic_order": "none"}, "notes_on_the_results": {"notes": ["Within 1.5 eV of the Fermi level the density of states, per eV and atom and averaged over about 0.1 eV, is highest (2.08) at the lower end of that range. Within 1.5 eV of the Fermi level it is lowest (0.38) at −1.15 eV.", "The rest of the states lies in shells that aren't named, such as most elements' outer s, or in no orbital, as between the atoms. At the Fermi level it is so large that the named shells are a poor description. Most metals' empty p shells aren't projected on, so their neighbours' counts and shares take in part of that weight."]}, "run_times": {"this_property": ["Our DFT code, r²SCAN single point with density of states, 2 runs (24 atoms, 81 k-points, 576-point k-mesh for the density of states): 96 s to 1.7 min each on 16 vCPUs (AMD EPYC).", "Of these, the runs added for the analysis of the shells (methods run: r²SCAN) used 28 vCPU-minutes.", "Of these, the runs added for the analysis of the Fermi level (methods run: r²SCAN) used 26 vCPU-minutes.", "A calculation may also rest on runs that weren't added for it."]}}